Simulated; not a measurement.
{"formula": "GaCl3", "space_group": "C2/m", "property": "relaxed structure and ground state", "method": {"name": "optB88-vdW", "program": "VASP 6.6.1", "in_general": "The crystal is relaxed with density functional theory in VASP, a plane-wave PAW code, using optB88-vdW, a nonlocal van der Waals functional, with spin. DFT starts from a learned potential's guess (PET-MAD or PET-OMat) where that lies near the starting structure, and from the starting structure too where the guess goes far. A few collinear magnetic orders are tried wherever a moment survives, and the relaxation keeps the starting symmetry unless such an order lowers it. All this is at 0 K, for perfectly ordered crystals, without zero-point energy, spin–orbit coupling or a Hubbard U. VASP gives the energies, forces and stresses, and our own optimiser moves the atoms and the cell, with the stress corrected for the finite cutoff."}, "structure": {"cell": {"a": 11.877, "b": 6.83, "c": 6.926, "beta": 125.2}, "sites": [["Ga", "4i", 0.1608, 0, 0.2368], ["Cl", "4g", 0, 0.2415, 0], ["Cl", "4i", 0.1896, 0, 0.5731], ["Cl", "4i", 0.3286, 0, 0.2047]], "relaxed_in": "optB88-vdW", "starting_structure": "a measured one from the Crystallography Open Database", "before_relaxation": {"space_group": "C2/m", "cell": {"a": 11.948, "b": 6.855, "c": 7.05, "beta": 125.69}, "sites": [["Ga", "4i", 0.1587, 0, 0.23], ["Cl", "4g", 0, 0.2369, 0], ["Cl", "4i", 0.1924, 0, 0.5591], ["Cl", "4i", 0.3213, 0, 0.1953]]}}, "values": {"volume_Å3_per_atom": 28.69, "density_g_per_cm3": 2.55, "formation_energy_eV_per_atom": -1.272, "band_gap_eV": 3.78, "least_direct_gap_eV": 3.8, "magnetic_order": "none"}, "measured": ["Measured at an unlisted temperature: a = 11.948 Å, b = 6.855 Å, c = 7.050 Å and β = 125.69° (Zeitschrift für Kristallographie 219, 88, 2004; COD 8103997). The relaxed volume is 2.1% smaller. In the measured cell, the relaxed fractional coordinates put every atom within 0.13 Å of its measured place."], "notes_on_the_results": {"notes": ["Relaxed GaCl₃: space group C2/m, 8 atoms in the primitive cell, 28.69 Å³ per atom, 2.55 g/cm³", "Neighbours: Ga has 4 Cl (1 at 2.13, 1 at 2.15 and 2 at 2.33 Å) [GaCl₄ tetrahedron, angles 90 to 123°]. Cl1 has 2 Ga at 2.33 Å (90° apart). Cl2 has 1 Ga at 2.15 Å. Cl3 has 1 Ga at 2.13 Å. The shortest Ga–Ga distance is 3.30 Å.", "The strongest bonds, judged by their lengths, form separate Ga₂Cl₆ groups, and the shortest contact between those is Cl–Cl at 3.53 Å.", "Formation energy: −1.272 eV per atom, from α-Ga (space group Cmce) and Cl₂ molecules.", "Magnetism: no moments survive from a start with parallel spins.", "Band gap (optB88-vdW): 3.78 eV, indirect, from a point near k = (0.19, 0, 0.1) to Γ. At their nearest, the two edges' k-points lie 0.21 Å⁻¹ apart. The least direct gap is 3.80 eV, at Γ. Here k is in the reciprocal axes of the conventional cell."]}, "run_times": {"this_calculation": ["VASP, optB88-vdW single point (8 atoms, 3×3×3 k-mesh, spin-polarised, light settings): 39 s on 16 vCPUs (Intel Xeon).", "The learned potential PET-OMat, finite-difference Hessian to precondition DFT's relaxation, 2 runs (8 atoms): 11 to 12 s each on 4 vCPUs (AMD EPYC).", "VASP, optB88-vdW relaxation, 2 runs (8 atoms): 2.5 min (108 k-points, 3 steps) and 3.5 min (3×3×3 k-mesh, 7 steps) on 16 vCPUs (Intel Xeon).", "VASP, optB88-vdW single point with band energies (8 atoms, 48 k-points, bands at 104 k-points): 1.7 min on 16 vCPUs (AMD EPYC).", "Together these used 2.3 vCPU-hours."]}}